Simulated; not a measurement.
{"formula": "Ca2Pd4GaSb3", "space_group": "P-4m2", "property": "relaxed structure and formation energy", "method": {"name": "r²SCAN", "program": "dft", "known_error": "On compounds other than oxides and halides in our tests, it missed measured formation enthalpies by 0.06 eV per atom and volumes by 1.6% on average. Its competing phases and elements may have used any of our builds. Put on one zero, their energies agreed within 0.13 meV per atom in nine of ten, but about one magnetic run in fifty ended in another state."}, "notes": ["A learned potential took the relaxation's first steps, and DFT finished it. No distortion of lower symmetry was looked for, except any that an order of spins or orbitals brings, so the crystal may be unstable against one.", "The values with spin–orbit coupling rest on a further run, with no atom moved. All the others leave it out.", "The hull is built from a list of measured and predicted phases of these elements, in the same method. Most of those were relaxed by a learned potential and then loosely by DFT, which in a few left the potential's cell as it was.", "In our tests the cohesive energies of 22 transition metals missed by 0.4 eV per atom on average, and a compound carries its elements' errors in proportion.", "The states at the Fermi level are averaged over about 0.1 eV.", "A label such as Pd1 counts that element's sites, in the structure's order.", "Our list of phases has no other structure of this formula, so none was compared."], "structure": {"cell": {"a": 4.417, "c": 10.987}, "sites": [["Ca", "2g", 0, 0.5, 0.247], ["Pd", "1a", 0, 0, 0], ["Pd", "1b", 0.5, 0.5, 0], ["Pd", "2g", 0, 0.5, 0.6276], ["Ga", "1c", 0.5, 0.5, 0.5], ["Sb", "1d", 0, 0, 0.5], ["Sb", "2g", 0, 0.5, 0.8642]], "relaxed_in": "r²SCAN", "before_relaxation": {"source": "a calculated one from the Alexandria database", "space_group": "P-4m2", "cell": {"a": 4.485, "c": 10.924}, "sites": [["Ca", "2g", 0, 0.5, 0.2445], ["Pd", "1a", 0, 0, 0], ["Pd", "1b", 0.5, 0.5, 0], ["Pd", "2g", 0, 0.5, 0.6278], ["Ga", "1c", 0.5, 0.5, 0.5], ["Sb", "1d", 0, 0, 0.5], ["Sb", "2g", 0, 0.5, 0.8659]]}}, "values": {"formation_energy_eV_per_atom": -0.77, "energy_above_hull_meV_per_atom": 55, "cohesive_energy_eV_per_atom": 3.87, "band_gap_eV": 0.0, "states_at_fermi_level_per_eV_per_atom": 0.48, "unenhanced_sommerfeld_coefficient_mJ_per_K2_per_mol_of_atoms": 1.14, "density_g_per_cm3": 7.29, "volume_Å3_per_atom": 21.43, "magnetic_order": "none", "formation_energy_with_spin_orbit_eV_per_atom": -0.766, "band_gap_with_spin_orbit_eV": 0.0, "states_at_fermi_level_with_spin_orbit_per_eV_per_atom": 0.49, "dimensions_of_bonding": 3, "is_polar": false, "nearest_neighbours_Å": {"Pd–Sb": 2.6, "Pd–Ga": 2.62, "Ca–Sb": 3.35}, "neighbours": {"Ca": "6 Sb (4 at 3.35 and 2 at 3.55 Å), 8 Pd (4 at 3.41 and 4 at 3.50 Å) and 2 Ga at 3.55 Å [1 more Sb at 4.21 Å]", "Pd1 and Pd2": "4 Sb at 2.67 Å, 4 Pd at 3.12 Å and 4 Ca at 3.50 Å", "Pd3": "3 Sb (1 at 2.60 and 2 at 2.62 Å), 2 Ga at 2.62 Å and 4 Ca at 3.41 Å", "Ga": "4 Pd at 2.62 Å, 4 Sb at 3.12 Å and 4 Ca at 3.55 Å [distorted cuboctahedron]", "Sb1": "4 Pd at 2.62 Å, 4 Ga at 3.12 Å and 4 Ca at 3.55 Å [distorted cuboctahedron]", "Sb2": "5 Pd (1 at 2.60 and 4 at 2.67 Å) and 4 Ca at 3.35 Å"}, "lowest_mixture_of_other_formulas": [{"formula": "CaPdSb", "space_group": "Pnma", "share_of_atoms": 0.6, "formation_energy_eV_per_atom": -1.014, "structure_is_from": "the Materials Project"}, {"formula": "PdGa", "space_group": "P2_13", "share_of_atoms": 0.2, "formation_energy_eV_per_atom": -0.656, "structure_is_from": "the Materials Project"}, {"formula": "PdSb", "space_group": "P6_3/mmc", "share_of_atoms": 0.2, "formation_energy_eV_per_atom": -0.429, "structure_is_from": "the Materials Project"}], "energy_above_that_mixture_meV_per_atom": 55}, "notes_on_the_results": {"notes": ["The formation energy is relative to fcc Ca, fcc Pd (ferromagnetic in r²SCAN, unlike the real metal; the moments lower that metal by about 10 meV per Pd atom), α-Ga and rhombohedral Sb.", "No lower state came from starting with parallel or opposed spins."]}, "run_times": {"relaxation_and_ground_state": ["The learned potential PET-MAD, first guess at the structure, which DFT may not use (10 atoms): 13 s on 4 vCPUs (Intel Xeon).", "r²SCAN single point, 8 runs: from 14 s (10 atoms, 75 k-points, spin-polarised) to 48 s (20 atoms, 72 k-points, spin-polarised, light settings) on 4 vCPUs (AMD EPYC), summing to 2.9 min.", "r²SCAN single point, 2 runs (20 atoms, 72 k-points, spin-polarised, light settings): 30 to 32 s each on 16 vCPUs (AMD EPYC).", "r²SCAN relaxation (10 atoms, 196 k-points, 5 steps): 15 s on 16 vCPUs (AMD EPYC).", "r²SCAN single point with band energies (10 atoms, 200 k-points, bands at 121 k-points): 14 s on 16 vCPUs (AMD EPYC).", "r²SCAN single point with density of states (10 atoms, 147 k-points, 1,176-point k-mesh for the density of states): 12 s on 16 vCPUs (AMD EPYC).", "r²SCAN+SOC single point with density of states (10 atoms, 147 k-points, 1,176-point k-mesh for the density of states): 53 s on 16 vCPUs (AMD EPYC).", "Together these used 54 vCPU-minutes."]}}